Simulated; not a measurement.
{"formula": "Cs2Hg3I8", "space_group": "Cm", "property": "large polarons", "method": {"name": "r²SCAN+rVV10, by Fröhlich's model and Feynman's solution of it, from the band masses, the Born charges and the vibrations at Γ, with the response to a field in r²SCAN", "program": "dft", "known_error": "In our tests on six simple semiconductors and halides, the electrons' coupling lay within 20% of the value that follows from measurements in five (listed by Devreese, arXiv:cond-mat/0004497) and was half of it in CuCl (whose measured phonon we took from memory), and holes, edges of d or f bands and compounds of Pb, Bi or Po weren't tested."}, "notes": ["Spin–orbit coupling is left out. Where an edge is made of the levels of Hg or I, other than s levels, it can change that carrier's mass severalfold, and the other values change with the mass.", "Masses are in electron masses, at the polar phonons' energy from each band edge, and α is the Fröhlich coupling. The model leaves out short-range forces, which can trap a carrier whatever its α.", "The remaining notes are on the crystal's structure and ground state.", "The gap of a halide in r²SCAN+rVV10 is typically 25 to 35% too narrow, by our tests.", "With spin–orbit coupling a gap in r²SCAN+rVV10 is usually too narrow, so it needn't be nearer the real one than the gap without."], "caution": "Some of these results are doubtful; see the notes after them.", "structure": {"cell": {"a": 7.37, "b": 21.858, "c": 7.665, "beta": 110.16}, "sites": [["Cs", "4b", 0, 0.1309, 0], ["Hg", "2a", 0.2257, 0, 0.5516], ["Hg", "4b", 0.3784, 0.1942, 0.6405], ["I", "2a", 0.3204, 0, 0.9272], ["I", "2a", 0.8759, 0, 0.2753], ["I", "4b", 0.0101, 0.3067, 1.0202], ["I", "4b", 0.4606, 0.3086, 0.4961], ["I", "4b", 0.4777, 0.0943, 0.4646]], "relaxed_in": "r²SCAN+rVV10", "starting_structure": "a calculated one from the Materials Project"}, "values": {"electron_frohlich_coupling": null, "electron_polaron_binding_meV": null, "electron_polaron_mass_m_e": null, "hole_frohlich_coupling": null, "hole_polaron_binding_meV": null, "hole_polaron_mass_m_e": null, "mean_longitudinal_polar_phonon_meV": null}, "ground_state": {"method": "r²SCAN+rVV10", "program": "dft", "energy_above_hull_meV_per_atom": 0, "magnetic_order": "none"}, "notes_on_the_results": {"notes": ["A polar vibration is so soft that the coupling depends on small errors in the forces. The lowest polar one lies at 12 cm⁻¹, and its kinetic energy is 43% Cs, 41% I and 16% Hg. Adding (2.5 meV)² to the square of each vibration's energy changes the coupling by more than our limit of 8%.", "ε∞ is 4.24 and ε₀ is 9.16, and 1/ε∞ − 1/ε₀, as a mean over directions, is 0.126. The longitudinal polar modes that screen most lie between 3 and 16 meV. One mean stands for them only roughly. Of all this, only ε∞ counts as a value.", "Electrons, at Γ: the conductivity mass is 0.36, and α uses ⟨√m⟩² = 0.37. Summed over the polar modes, α is 3.24, and with a mean phonon of 8 meV the length √(ħ/2mω) is 35.1 Å. The polaron is bound by 28.4 meV, and its mass is 0.74. None of these numbers for the electrons counts as a value, since they rest on that soft vibration.", "Holes, at Γ: the conductivity mass is 0.66, and α uses ⟨√m⟩² = 0.86. Summed over the polar modes, α is 4.95, and with a mean phonon of 8 meV the length √(ħ/2mω) is 23.1 Å. The polaron is bound by 44.3 meV, and its mass is 6.8. With the band's anisotropy, the coupling is taken to add to the polaron's mass as α = 6.57 would in a round band. By direction and band, the masses run from about 0.28 to 2.1 or more, so one mass stands for them only roughly. The polaron's mass is unsure, since at so strong a coupling it rises steeply with any error in α, and the carrier may trap itself. None of these numbers for the holes counts as a value, since they rest on that soft vibration.", "The lowest vibration at Γ, at 12 cm⁻¹, is too near zero to tell whether the crystal would distort."]}, "run_times": {"this_property": ["r²SCAN+rVV10 finite-difference Γ-point phonons with their ground state (13 atoms, 40 k-points): 4.8 min on 16 vCPUs (AMD EPYC).", "r²SCAN DFPT permittivity and Born charges with their ground state (13 atoms, 40 k-points, further k-points of its own for the field's response): 1.7 min on 16 vCPUs (Intel Xeon).", "r²SCAN+rVV10 single point with band energies (13 atoms, 20 k-points, bands at 105 k-points): 91 s on 16 vCPUs (Intel Xeon).", "Together these used 2.1 vCPU-hours."]}}